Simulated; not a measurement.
{"material": "amorphous SiO₂/largely crystalline HfO₂ with an oxide layer of 75% Ca and 25% V", "family": "dipole layers between amorphous silica and largely crystalline hafnia", "design": {"dopant": "Ca", "codopant": "V", "share": 25}, "added_cations_1e14_per_cm2": {"Ca": 5.44, "V": 1.81}, "method": "Learned potentials made this structure. NEP89 quenched the two films, and PET-MAD relaxed them, and then, with every mass set to 25 u, melted the middle of the stack at 5000 K, held it at 3200 K for 4.5 ps, cooled it to 1400 K in 9 ps and then to 100 K, and relaxed it. r²SCAN at 500 eV (PAW, Γ point, dipole correction) then relaxed it for up to 12 steps, towards 0.12 eV/Å. Atoms tagged 0 stayed where the potentials put them, and those tagged 2 moved as one body. The undoped stacks' and crystalline oxides' values were calculated beforehand in the DFT code, with the same PAW files. A threshold shift is the vacuum step of a blank, which is the same stack with a layer of HfO₂, less this stack's.", "check_against_measurements": "This method missed its check: for six elements, differences between mean shifts were 0.32 V off, where 0.25 was allowed and predicting no change gives 0.44. That supports a large change's direction, and not its size. The other quantities are unchecked. No measured shift was compared for Ca. No measured shift was compared for V.", "limits": "There is no silicon channel, gate metal or fixed charge, and the layer was put at the interface by hand. The potentials have no explicit long-range electrostatics. PET-MAD's energies favour large dipoles more than r²SCAN's do, so it probably exaggerates differences between layers. The slab's free faces can set its gap. The melt's height is fixed by an assumed volume for each oxide, which the added thickness mostly repeats.", "note": "This is one small glass. Its step scatters from glass to glass by 0.6 to 1.2 V, depending on the layer, so only the mean of many is a prediction. A state's shares are as the DFT code divides it among the atoms, and another division would give other shares.", "zero_of_the_shifts": "The blank only adds HfO₂ to HfO₂, which should shift nothing, yet its vacuum step lies 0.26 ± 0.05 V from that of the stack with no layer, for an unknown cause. So the zero of these shifts is unsure by about that much, and those from the blank were mostly more negative than the measured ones.", "threshold_shift_of_all_cells_V": {"mean": -0.585, "standard_error": 0.078, "cells": 127, "mean_from_the_stack_with_no_layer": -0.326}, "r2SCAN": {"vacuum_step_hafnia_less_silica_eV": -1.917, "slab_gap_eV": 2.605, "highest_filled_state_shares": {"O": 0.94, "Si": 0.05, "Hf": 0.0, "Ca": 0.01, "V": 0.0}, "lowest_empty_state_shares": {"O": 0.26, "Si": 0.0, "Hf": 0.03, "Ca": 0.01, "V": 0.71}, "threshold_shift_V": 0.397, "largest_force_left_eV_per_angstrom": 0.119, "dopants": {"Ca": {"effective_coordination_number": 4.62, "oxygen_bond_angstrom": 2.332, "share_of_its_oxygens_on_Si": 0.54, "share_of_its_oxygens_on_Hf": 0.38}, "V": {"effective_coordination_number": 3.64, "oxygen_bond_angstrom": 1.715, "share_of_its_oxygens_on_Si": 0.0, "share_of_its_oxygens_on_Hf": 0.75}}, "Si_O_Si_bridges": 45, "oxygens_on_one_Si": 6, "O_O_bonds": 0}, "structure_from_the_learned_potentials": {"cell_angstrom": [10.5, 10.5, 29.0], "elements": "O Si O Si O O O Si O O Si Si O O Si Si O Si O Si O O O O O O Si O O Si Si O Si O O O O O O O O O Si O Si Si Si Si O O O O O O O O Si Si O O O O Si Si O O Si O O O O Si O O Hf O Hf O O O O O O O Hf Hf O Hf O O O O O O O O O O O Hf O Hf O O O Hf Hf O Hf O Hf O O O O Hf O O O O O Hf Hf Hf O Hf O Hf O O O O O Hf Hf O Hf Hf Hf O Hf O Hf O O Ca Ca O Ca O Ca O O Ca O O O V V O Ca O O", "tags": "1001101011100111000101100011100111001000000110010111100010001011001111101211211111111112221221112222222121112221222121212221111122212112222111221111111111111111111", "positions_angstrom": [[6.009, 1.312, 12.195], [8.084, 5.656, 6.624], [2.458, 1.23, 7.82], [1.652, 0.647, 12.14], [4.075, 6.06, 9.915], [4.621, 7.228, 5.529], [2.48, 3.061, 9.876], [8.967, 0.831, 7.208], [3.766, 7.099, 12.227], [5.608, 8.004, 10.352], [2.929, 3.317, 11.396], [7.81, 8.662, 6.826], [7.625, 8.585, 8.459], [9.611, 8.172, 12.826], [2.251, 6.402, 12.126], [6.498, 9.091, 9.572], [8.011, 5.58, 8.252], [2.859, 3.557, 5.791], [8.404, 7.239, 6.297], [8.452, 6.995, 12.411], [5.014, 1.647, 7.267], [8.443, 6.964, 10.746], [9.909, 3.151, 12.618], [6.356, 9.006, 6.194], [0.539, 3.223, 7.989], [4.599, 8.04, 7.992], [6.004, 2.621, 11.274], [9.204, 4.52, 10.35], [5.993, 5.75, 11.729], [5.016, 5.669, 5.943], [3.93, 6.607, 8.419], [7.078, 9.897, 10.84], [1.228, 7.378, 9.261], [2.388, 4.746, 11.971], [9.648, 1.973, 6.26], [4.716, 5.544, 7.521], [1.256, 0.631, 10.535], [10.43, 6.488, 8.976], [6.643, 5.344, 5.859], [5.637, 10.237, 8.782], [2.336, 6.854, 8.177], [2.965, 3.714, 7.403], [6.07, 1.26, 8.414], [7.279, 3.473, 11.855], [4.966, 6.728, 11.104], [10.417, 3.417, 6.47], [4.815, 8.59, 6.463], [9.531, 9.779, 12.381], [9.85, 0.458, 8.503], [9.617, 9.753, 10.779], [8.151, 10.33, 13.043], [2.145, 2.249, 12.388], [1.601, 7.08, 10.809], [3.967, 4.629, 5.196], [7.546, 1.38, 7.767], [0.984, 8.976, 9.068], [6.638, 10.343, 12.343], [3.644, 0.997, 6.678], [3.87, 9.921, 6.248], [9.304, 4.615, 6.239], [4.541, 3.296, 11.576], [1.226, 3.705, 5.488], [8.992, 5.925, 9.554], [8.854, 4.038, 11.872], [8.76, 9.914, 6.421], [3.258, 1.998, 5.431], [0.191, 10.241, 9.678], [5.687, 9.494, 13.277], [6.06, 2.261, 9.696], [8.809, 5.43, 12.816], [0.266, 0.164, 12.948], [2.073, 2.758, 8.355], [10.087, 4.876, 18.005], [3.279, 9.05, 21.982], [8.493, 3.77, 18.589], [6.833, 7.745, 18.171], [1.526, 7.936, 22.268], [1.428, 2.191, 20.1], [6.928, 1.002, 15.337], [4.694, 0.076, 16.665], [10.402, 7.554, 18.016], [4.93, 7.968, 16.149], [1.494, 3.237, 16.128], [3.357, 7.954, 18.248], [3.33, 1.316, 19.691], [3.334, 6.434, 19.641], [5.101, 2.48, 20.077], [10.277, 0.023, 23.37], [8.526, 4.12, 23.796], [5.025, 4.12, 23.804], [1.714, 5.165, 19.366], [8.528, 1.314, 23.745], [1.529, 9.374, 23.794], [2.47, 0.088, 18.457], [1.645, 9.543, 16.036], [8.546, 5.139, 20.015], [10.276, 9.05, 21.981], [8.525, 9.372, 23.796], [5.026, 6.563, 23.747], [3.278, 5.27, 23.372], [10.274, 1.273, 21.786], [3.279, 0.019, 23.373], [1.524, 6.564, 23.739], [8.471, 2.417, 20.161], [1.523, 1.316, 23.743], [10.112, 1.07, 19.702], [10.371, 6.321, 19.599], [3.938, 5.424, 17.686], [6.777, 0.021, 23.373], [3.279, 3.8, 21.982], [8.525, 2.684, 22.27], [8.625, 7.639, 20.032], [6.773, 3.801, 21.983], [3.278, 1.273, 21.79], [5.027, 9.371, 23.8], [1.234, 3.59, 18.024], [6.771, 6.524, 21.791], [10.079, 2.356, 18.16], [6.774, 9.052, 21.98], [10.451, 10.023, 18.522], [10.276, 6.522, 21.786], [8.525, 7.936, 22.27], [6.775, 5.269, 23.374], [1.539, 8.872, 17.861], [5.02, 5.175, 19.901], [8.685, 8.892, 18.2], [6.853, 4.894, 18.08], [5.187, 8.944, 18.139], [1.529, 4.122, 23.796], [3.278, 6.523, 21.789], [5.03, 1.314, 23.749], [4.969, 10.452, 19.582], [8.528, 6.561, 23.74], [5.099, 3.782, 18.352], [6.8, 6.347, 19.667], [10.278, 3.798, 21.981], [5.027, 7.933, 22.272], [1.528, 2.684, 22.269], [10.278, 5.27, 23.369], [1.536, 7.635, 20.14], [6.764, 0.954, 19.683], [5.106, 7.723, 20.084], [5.026, 2.683, 22.273], [6.775, 1.275, 21.789], [1.432, 6.572, 13.474], [2.66, 1.138, 16.316], [6.321, 5.243, 13.731], [4.382, 5.64, 14.957], [7.054, 8.982, 15.036], [2.247, 6.941, 16.042], [0.993, 4.01, 13.912], [8.42, 10.372, 19.867], [3.217, 2.768, 18.281], [3.732, 8.766, 13.926], [8.893, 8.774, 16.249], [2.784, 10.23, 12.715], [6.892, 10.286, 17.836], [3.852, 6.523, 16.259], [6.025, 1.251, 16.638], [6.854, 2.313, 18.135], [0.265, 7.994, 15.006], [7.327, 7.301, 13.511], [5.132, 2.734, 16.432]]}, "structure_after_r2SCAN": {"cell_angstrom": [10.5, 10.5, 29.0], "elements": "O Si O Si O O O Si O O Si Si O O Si Si O Si O Si O O O O O O Si O O Si Si O Si O O O O O O O O O Si O Si Si Si Si O O O O O O O O Si Si O O O O Si Si O O Si O O O O Si O O Hf O Hf O O O O O O O Hf Hf O Hf O O O O O O O O O O O Hf O Hf O O O Hf Hf O Hf O Hf O O O O Hf O O O O O Hf Hf Hf O Hf O Hf O O O O O Hf Hf O Hf Hf Hf O Hf O Hf O O Ca Ca O Ca O Ca O O Ca O O O V V O Ca O O", "tags": "1001101011100111000101100011100111001000000110010111100010001011001111101211211111111112221221112222222121112221222121212221111122212112222111221111111111111111111", "positions_angstrom": [[6.175, 1.327, 12.232], [8.084, 5.656, 6.624], [2.458, 1.23, 7.82], [1.775, 0.632, 12.03], [4.104, 6.083, 9.914], [4.621, 7.228, 5.529], [2.556, 3.033, 9.854], [8.967, 0.831, 7.208], [3.788, 7.118, 12.2], [5.658, 8.031, 10.385], [3.025, 3.285, 11.361], [7.81, 8.662, 6.826], [7.625, 8.585, 8.459], [9.78, 8.092, 12.749], [2.313, 6.365, 12.072], [6.515, 9.106, 9.559], [8.011, 5.58, 8.252], [2.859, 3.557, 5.791], [8.404, 7.239, 6.297], [8.648, 6.89, 12.377], [5.014, 1.647, 7.267], [8.493, 6.89, 10.735], [9.998, 2.977, 12.44], [6.356, 9.006, 6.194], [0.539, 3.223, 7.989], [4.599, 8.04, 7.992], [6.088, 2.603, 11.267], [9.269, 4.449, 10.243], [6.01, 5.732, 11.704], [5.016, 5.669, 5.943], [3.93, 6.607, 8.419], [7.169, 9.961, 10.752], [1.229, 7.38, 9.254], [2.487, 4.724, 11.878], [9.648, 1.973, 6.26], [4.716, 5.544, 7.521], [1.272, 0.682, 10.463], [10.43, 6.488, 8.976], [6.643, 5.344, 5.859], [5.637, 10.237, 8.782], [2.336, 6.854, 8.177], [2.965, 3.714, 7.403], [6.07, 1.26, 8.414], [7.361, 3.492, 11.799], [5.006, 6.741, 11.099], [10.417, 3.417, 6.47], [4.815, 8.59, 6.463], [9.696, 9.696, 12.328], [9.85, 0.458, 8.503], [9.683, 9.712, 10.741], [8.318, 10.253, 12.951], [2.225, 2.231, 12.355], [1.613, 7.077, 10.801], [3.967, 4.629, 5.196], [7.546, 1.38, 7.767], [0.984, 8.976, 9.068], [6.805, 10.35, 12.274], [3.644, 0.997, 6.678], [3.87, 9.921, 6.248], [9.304, 4.615, 6.239], [4.622, 3.243, 11.599], [1.226, 3.705, 5.488], [9.017, 5.885, 9.523], [8.971, 3.94, 11.759], [8.76, 9.914, 6.421], [3.258, 1.998, 5.431], [0.218, 10.255, 9.643], [5.895, 9.454, 13.2], [6.083, 2.251, 9.697], [9.056, 5.319, 12.725], [0.465, 0.035, 12.891], [2.073, 2.758, 8.355], [10.651, 4.927, 17.552], [3.845, 9.076, 21.523], [9.048, 3.832, 18.136], [7.375, 7.816, 17.729], [2.092, 7.962, 21.808], [1.988, 2.236, 19.62], [7.52, 1.091, 14.964], [5.256, 0.138, 16.224], [10.917, 7.622, 17.547], [5.366, 7.954, 15.832], [1.993, 3.254, 15.748], [3.899, 8.009, 17.902], [3.894, 1.35, 19.228], [3.872, 6.453, 19.221], [5.665, 2.528, 19.621], [10.843, 0.049, 22.911], [9.092, 4.147, 23.337], [5.591, 4.146, 23.345], [2.248, 5.201, 18.966], [9.094, 1.341, 23.286], [2.095, 9.401, 23.335], [3.071, 0.112, 17.995], [2.218, 9.648, 15.574], [9.103, 5.19, 19.556], [10.842, 9.077, 21.522], [9.091, 9.399, 23.337], [5.592, 6.59, 23.288], [3.844, 5.296, 22.913], [10.84, 1.3, 21.327], [3.845, 0.046, 22.914], [2.09, 6.591, 23.28], [9.023, 2.47, 19.704], [2.089, 1.342, 23.284], [10.668, 1.121, 19.244], [10.922, 6.378, 19.132], [4.42, 5.452, 17.309], [7.343, 0.047, 22.914], [3.845, 3.827, 21.522], [9.091, 2.711, 21.811], [9.177, 7.686, 19.592], [7.339, 3.828, 21.524], [3.844, 1.3, 21.331], [5.593, 9.398, 23.341], [1.781, 3.615, 17.631], [7.337, 6.55, 21.332], [10.609, 2.405, 17.712], [7.34, 9.078, 21.521], [11.038, 10.075, 18.086], [10.842, 6.549, 21.327], [9.091, 7.962, 21.811], [7.341, 5.296, 22.915], [2.113, 8.912, 17.38], [5.591, 5.219, 19.461], [9.234, 8.976, 17.805], [7.403, 4.96, 17.618], [5.712, 8.998, 17.777], [2.095, 4.149, 23.337], [3.844, 6.55, 21.33], [5.596, 1.341, 23.29], [5.524, 10.504, 19.199], [9.094, 6.588, 23.281], [5.652, 3.829, 17.912], [7.355, 6.395, 19.206], [10.844, 3.825, 21.522], [5.593, 7.96, 21.812], [2.094, 2.711, 21.81], [10.844, 5.297, 22.91], [2.067, 7.669, 19.69], [7.32, 1.019, 19.234], [5.68, 7.765, 19.646], [5.592, 2.71, 21.814], [7.341, 1.302, 21.33], [1.459, 6.403, 13.412], [3.227, 1.244, 15.825], [6.527, 5.083, 13.615], [4.568, 5.682, 14.624], [7.372, 8.917, 14.838], [2.623, 7.116, 15.846], [1.044, 3.986, 13.72], [8.983, 10.434, 19.419], [3.792, 2.8, 17.819], [3.903, 8.871, 13.803], [9.339, 8.919, 15.869], [2.996, 10.25, 12.447], [7.402, 10.359, 17.434], [4.228, 6.591, 15.943], [6.573, 1.332, 16.215], [7.403, 2.385, 17.687], [0.596, 8.028, 14.781], [7.532, 7.134, 13.488], [5.72, 2.854, 15.962]]}, "run_times": ["melt and quench of 2 cells with the learned potential PET-MAD, 64 runs (163 atoms): 2,409 to 5,309 s each on 4 vCPUs (AMD EPYC, Intel Xeon).", "r²SCAN relaxation, 127 runs (163 atoms): 123 to 1,104 s each on 16 vCPUs (AMD EPYC, Intel Xeon).", "HSE06 single point, 4 runs (163 atoms): 705 to 958 s each on 16 vCPUs (AMD EPYC, Intel Xeon)."]}